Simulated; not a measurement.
{"formula": "UOs4P12", "space_group": "Im-3", "property": "Mössbauer parameters", "of": {"nucleus": "189Os"}, "method": {"name": "r²SCAN", "program": "dft", "known_error": "These runs use the DFT code's usual PAW data, as the ground state did."}, "notes": ["The parameters are for atoms at rest. Velocities are for the γ ray of 36.2 keV. The coupling is eQVzz, for the ground level's tabulated quadrupole moment Q of +860 mb (Stone, IAEA, INDC(NDS)-0833, 2021).", "The hyperfine field rests on the calculated magnetic order, leaves out its orbital and dipolar parts, which can be as large, and isn't given as a value. It has hardly been tested at this nucleus, and may be several times off.", "The isomer shift is against a source of ¹⁸⁹Ir, from the density at the nucleus by a straight line that is fitted to the measured shifts of 5 sites. So few sites, none of them in an alloy, make the known error itself unsure, and three of them are complex ions, which we calculated in salts of our own choice. We haven't compared this nucleus's calculated couplings with measured ones.", "Spin–orbit coupling is left out, which can move the gradients at and beside U and Os. In our tests it moved some heavy elements' by next to nothing, and Bi's in Bi₂Se₃ by over half.", "The gradients are those of the magnetic state, whose order, uneven filling of the orbitals or slight distortion can give a site a gradient or an asymmetry that the structure's symmetry forbids.", "A range runs over a site's atoms, which the magnetic state makes differ.", "The remaining notes are on the crystal's structure and ground state.", "A partly filled 5f shell has several states in r²SCAN, and a calculation can end in one that is up to 0.1 eV per atom above the lowest, with another gap and another ranking of the magnetic orders. In our tests, r²SCAN's volumes for metals with moments on uranium ran from 4% too small to 7% too large.", "DFT can miss strong correlation in the 5f bands of uranium, so the real states at the Fermi level may be quite different.", "r²SCAN can give a metal moments that are too large, or that the real one lacks, and can choose the wrong order."], "caution": "Some of these results are doubtful; see the notes after them.", "values": {"sites": {"Os": {"isomer_shift_mm_per_s": {"from": -0.07, "to": -0.05}, "quadrupole_coupling_mm_per_s": {"from": 8.35, "to": 9.46}, "Vzz_1e21_V_per_m2": {"from": 11.7, "to": 13.3}, "asymmetry": {"from": 0.05, "to": 0.12}, "Vzz_axis": "along ⟨111⟩", "contact_hyperfine_field_T": null}}}, "structure": {"cell": {"a": 8.083}, "sites": [["U", "2a", 0, 0, 0], ["Os", "8c", 0.25, 0.25, 0.25], ["P", "24g", 0, 0.143, 0.3544]], "relaxed_in": "r²SCAN", "starting_structure": "a calculated one from the Alexandria database"}, "ground_state": {"method": "r²SCAN", "program": "dft", "energy_above_hull_meV_per_atom": 0, "magnetic_order": "ferromagnetic", "kind_of_order_is_decided_in_this_method": false}, "notes_on_the_results": {"notes": ["At Os, a coarser mesh of k-points changes the quadrupole coupling by 0.89 mm/s.", "At Os the calculation gives a contact hyperfine field of −5.4 to −3.9 T, counted as positive along the crystal's net spin moment.", "The remaining notes are on the crystal's structure and ground state.", "The ground state's moments on uranium are the spins alone, without the orbital moments that spin–orbit coupling brings. The real moments on uranium, and their order, may be quite different, and in many such metals they vanish.", "The ground state's bands, in r²SCAN, touch or overlap only slightly, and that functional can close a real gap."]}, "run_times": {"this_property": ["r²SCAN single point with electric field gradients (34 atoms, 240 k-points, spin-polarised): 4.4 min on 16 vCPUs (Intel Xeon).", "r²SCAN single point with electric field gradients on a coarser k-mesh as a check (34 atoms, 100 k-points, spin-polarised): 3.0 min on 16 vCPUs (Intel Xeon).", "Together these used 2.0 vCPU-hours."]}}